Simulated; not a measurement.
{"series": "The intrinsic stacking fault on (1 1 1) in fcc Ag(1−x)In(x)", "what_changes": "the composition", "about": "These values are gathered from the members' own records, and the series may have further members that aren't given here. A pair of members is compared in the methods that have both. The methods disagree on it if two put it in opposite orders, each by more than any stated margin, and it's otherwise too close to tell if one is within that margin. Signs are counted likewise. A percentage is null where the mean size is within the margin. Agreement between methods doesn't show that they're right.", "quantities": [{"quantity": "the fault's energy, in mJ/m²", "methods_and_checks": ["r²SCAN relaxed a member in the DFT code, with plane waves and PAW, and any other functional is a single point on that structure, scaled to its own volume but for HSE06 and TASK. The changes from the pure host missed their check against six measured alloys, of Cu, Ag, Ni and Ge. All fell, as measured, but five fell too far, and the median error was 91% (19 mJ/m²). In Cu that can take the energy below zero, where the measured ones stay positive. The one semiconductor was GeSi, whose measured change is within its own error. Real alloys needn't be random."], "members": [{"member": "x = 0", "r2SCAN": 15.8, "PBEsol": 21.2, "RPBE": 10.4}, {"member": "x = 0.083", "note": "Its 3 quasirandom cells span 1.0 mJ/m².", "r2SCAN": 5.7, "PBEsol": 3.2, "RPBE": 3.8}], "agreement": {"margin": 3.0, "all methods": {"on_each_member's_sign": {"agree": 2, "disagree": 0}, "on_each_pair's_order": {"agree": 1, "disagree": 0}}, "PBEsol against r2SCAN": {"on_each_member's_sign": {"agree": 2, "disagree": 0}, "on_each_pair's_order": {"agree": 1, "disagree": 0}, "mean_difference": 1.45, "mean_absolute_difference_as_percent_of_the_mean_size": 36.7, "mean_absolute_difference_in_changes_between_members_as_percent_of_their_mean_size": 78.2}, "RPBE against r2SCAN": {"on_each_member's_sign": {"agree": 2, "disagree": 0}, "on_each_pair's_order": {"agree": 1, "disagree": 0}, "mean_difference": -3.65, "mean_absolute_difference_as_percent_of_the_mean_size": 34.0, "mean_absolute_difference_in_changes_between_members_as_percent_of_their_mean_size": 34.7}}}]}